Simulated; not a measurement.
{"formula": "NaTlCaF6", "space_group": "P4_2nm", "property": "spin–orbit splittings at the band edges", "method": {"name": "r²SCAN with spin–orbit coupling", "program": "dft", "known_error": "In our tests on 11 semiconductors with no atom heavier than tellurium, r²SCAN's split-off energies were typically 5% under the measured ones (in Carrier and Wei, arXiv:cond-mat/0403409), while its gaps are usually too narrow, and its spin splittings have had only one test against measurement (Sakano et al., arXiv:1205.3005)."}, "notes": ["The bands, and so the gap, were made self-consistent with spin–orbit coupling, with no atom moved.", "The remaining notes are on the crystal's structure and ground state.", "The gap of a halide in r²SCAN is typically 25 to 35% too narrow, by our tests."], "structure": {"cell": {"a": 5.136, "c": 10.554}, "sites": [["Na", "2a", 0, 0, 0], ["Tl", "2a", 0, 0, 0.3342], ["Ca", "2a", 0, 0, 0.6674], ["F", "4c", 0.1887, 0.1887, 0.4948], ["F", "4c", 0.192, 0.192, 0.1757], ["F", "4c", 0.2014, 0.2014, 0.83]], "relaxed_in": "r²SCAN", "starting_structure": "a calculated one from the Alexandria database"}, "values": {"r²SCAN_gap_without_the_coupling_eV": 4.4, "r²SCAN_gap_with_the_coupling_eV": 4.37, "valence_top_at": "R", "conduction_bottom_at": "Γ", "valence_spin_splitting_meV": 0, "valence_spin_splitting_coefficient_α_eV_Å": "under 0.05", "conduction_spin_splitting_meV": 0, "conduction_spin_splitting_coefficient_α_eV_Å": "under 0.05"}, "ground_state": {"method": "r²SCAN", "program": "dft", "energy_above_hull_meV_per_atom": 40, "magnetic_order": "none"}, "notes_on_the_results": {"notes": ["Without the coupling, neither edge is a threefold level that lies clear of the other bands, so no split-off energy is given.", "Spins at the valence edge: the band's two branches lie within 1 meV of each other. Near R they have no splitting that is linear in k, or one with a coefficient under 0.05 eV Å. The fit gives about 0.041, which is too small to be resolved here.", "Spins at the conduction edge: the band's two branches lie within 1 meV of each other. Near Γ they have no splitting that is linear in k, or one with a coefficient under 0.05 eV Å.", "The remaining notes are on the crystal's structure and ground state.", "The crystal lies 40 meV per atom above another structure of this formula, one built by analogy with a form of NaCaLaF₆, in space group P3."]}, "run_times": {"this_property": ["r²SCAN+SOC single point with band energies (18 atoms, 75 k-points, with a search for the band edges over many further k-points): 25 s on 16 vCPUs (AMD EPYC)."]}}